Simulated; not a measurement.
{"formula": "Cu2HgSiTe4", "space_group": "I-42m", "property": "core-level binding energy in X-ray photoemission", "of": {"line": "Te 3d5/2"}, "method": {"name": "HSE06 without the valence electrons' spin–orbit coupling, with a core electron taken out of one atom in a supercell of 64 atoms, and the valence electrons relaxed (ΔSCF)", "program": "dft", "known_error": "In our tests without moments, this calculation in HSE06 put 15 measured lines of elements past Ti too low by 0.4 to 2.8 eV, so only differences between one element's crystals should be set against measurements."}, "notes": ["The hole leaves the supercell charged. The DFT code adds 0.13 eV for its periodic images, with the electrons' permittivity of 13.4 to 13.7 that it gives in r²SCAN.", "Counted from the valence band's top, an energy tells as much of that top as of the atom's charge, and a spectrum that is counted from the Fermi level would lie higher.", "If the valence band's top is mainly of the p states of Te, spin–orbit coupling would raise it, and the energy with it, by tenths of an eV.", "The energies are the calculation's own, with no measured line to set their scale. In the supercell, the DFT code's search for a lower state of the electrons was off. Satellites, vibrations and surfaces are left out.", "The remaining notes are on the crystal's structure and ground state.", "The ground state's two gaps alone don't show whether spin–orbit coupling has inverted the bands.", "r²SCAN+rVV10 puts Cu's and Ag's filled d levels too high, so such a compound's gap is typically 0.6 to 1.1 eV too narrow, and can close.", "With spin–orbit coupling a gap in r²SCAN+rVV10 is usually too narrow, unless the bands are inverted, so it needn't be nearer the real one than the gap without."], "structure": {"cell": {"a": 6.116, "c": 11.78}, "sites": [["Cu", "4d", 0, 0.5, 0.25], ["Hg", "2a", 0, 0, 0], ["Si", "2b", 0, 0, 0.5], ["Te", "8i", 0.2295, 0.2295, 0.3646]], "relaxed_in": "r²SCAN+rVV10", "starting_structure": "a calculated one from the Materials Project"}, "values": {"binding_energy_from_the_valence_band_top_eV": 569.67, "counted_from": "the valence band's top"}, "ground_state": {"method": "r²SCAN+rVV10", "program": "dft", "energy_above_hull_meV_per_atom": 0, "magnetic_order": "none"}, "notes_on_the_results": {"notes": ["The same calculation in plain r²SCAN gives 572.73 eV. Part of that difference is the core's own, and alike in all of the element's crystals."]}, "run_times": {"this_property": ["HSE06 single point (8 atoms, 72 k-points): 27 s on 16 vCPUs (AMD EPYC).", "r²SCAN DFPT permittivity and Born charges with their ground state (8 atoms, 147 k-points, 10×10×10 k-mesh for the density and further k-points of its own for the field's response): 62 s on 16 vCPUs (AMD EPYC).", "pydefect, image-charge correction: 2 s on 4 vCPUs (AMD EPYC).", "HSE06 ΔSCF core-level binding energy from a ground state and a spin-polarised core-hole run (64 atoms, 9 k-points): 2.9 h on 32 vCPUs (Intel Xeon).", "r²SCAN+rVV10 single point (8 atoms, 72 k-points): 9 s on 4 vCPUs (AMD EPYC).", "r²SCAN single point (8 atoms, 72 k-points): 6 s on 4 vCPUs (AMD EPYC).", "r²SCAN ΔSCF core-level binding energy from a ground state and a spin-polarised core-hole run (64 atoms, 9 k-points): 5.5 min on 16 vCPUs (AMD EPYC).", "Together these used 94 vCPU-hours."]}}